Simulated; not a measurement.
{"formula": "Sn2AsP", "space_group": "R-3m", "property": "optical response and colour of a metal", "method": {"name": "r²SCAN", "program": "dft", "known_error": "In our tests on 21 metals, its reflectance near 633 nm missed the measured one by 4 percentage points in the median, but by 19 to 28 in copper, TiN and AuAl₂, and in an earlier test by 38 in VN."}, "notes": ["The spectrum is that of independent particles, without local fields or spin–orbit coupling. The free electrons' damping isn't calculated, but taken as 0.1 eV. The transitions between bands are smeared by 0.1 eV, and their lifetimes, which would smooth peaks and dips, are left out.", "A reflectance is a flat surface's at normal incidence, and the colour is that of its mirror reflection in daylight. They and ε are means over polarisations. The film is free-standing and has that mean ε, and the sunlight is AM1.5G. The sphere is far smaller than the wavelength, and a value for a range is a mean over photon energy.", "The lowest plasmon is taken as the first energy at which ε₁ rises through zero with an ε₂ under 2, or under 5 if that zero is sharp. The strongest peak of energy loss can lie far higher. Over 8 eV ε₁ often grazes zero, so the plasmon can be many eV wide, and another zero could have counted. Its energy hasn't been tested against measurement."], "values": {"unscreened_plasma_energy_of_free_electrons_eV": 8.54, "least_unscreened_plasma_energy_over_polarisations_eV": 8.45, "polarisation_of_plasmon_and_onset": "none, as they are those of the mean ε", "lowest_plasmon_eV": 16.24, "interband_onset_eV": null, "reflectance_percent": {"450 nm": 71, "550 nm": 73, "633 nm": 67, "650 nm": 66}, "permittivity_at_633_nm": {"ε1": -0.6, "ε2": 50}, "interband_ε2": {"0.5 eV": 6.7, "0.75 eV": 1.8, "1 eV": 1.1, "1.25 eV": 2.4, "1.5 eV": 9.5, "2 eV": 49, "3 eV": 18, "5 eV": 3.2}, "plasmonic_quality_−ε1/ε2_at_633_nm": 0.01, "colour_CIELAB": {"L*": 88, "a*": -3, "b*": 0, "C*": 3}, "sunlight_absorbed_by_an_opaque_piece_percent": 27, "daylight_through_a_10_nm_film_percent": 8, "width_of_hyperbolic_range_eV": 0.0, "absorption_of_a_small_sphere_in_water_um2_per_um3": {"400 to 700 nm": 7.3, "700 to 1350 nm": 5.2}, "mean_interband_ε2_from_800_to_2500_nm": 3.2}, "structure": {"cell": {"a": 3.994, "c": 19.597}, "sites": [["Sn", "6c", 0, 0, 0.2473], ["As", "3a", 0, 0, 0], ["P", "3b", 0, 0, 0.5]], "relaxed_in": "r²SCAN", "starting_structure": "a calculated one from the Alexandria database"}, "ground_state": {"method": "r²SCAN", "program": "dft", "energy_above_hull_meV_per_atom": 47, "magnetic_order": "none"}, "notes_on_the_results": {"notes": ["The free electrons' plasma energy is 8.54 eV (8.6 across c and 8.5 along c). The mean ε₁ first rises through zero at 1.42 eV, but with an ε₂ of 7.6 that is too damped to count as a plasmon. The lowest zero that is sharp, or has little loss, is the plasmon at 16.24 eV.", "Up to 8 eV, the mean ε₂ of the transitions between bands has local peaks of 49 at 2.0 eV and 5.1 at 5.6 eV. It is already over 1 at 0.3 eV, the lowest energy that is looked at, so no onset is given. A clear window, in which it stays under 1 just above the plasmon, is looked for only where the plasmon lies under 5 eV.", "Between 0.5 and 5 eV, a small sphere of it in water absorbs with its most prominent peak at 1.38 eV, where its cross-section for each volume is 22 μm² per μm³ and ε is −4.5 + 6.2i for the polarisation that absorbs most. By 5 eV that cross-section has risen further, to 164. The sphere's plasmon needs ε₁ near −3.5 and a small ε₂."]}, "run_times": {"this_property": ["r²SCAN single point with independent-particle optics (4 atoms, 864 k-points, 52 bands, k·p interpolation between the k-points): 79 s on 4 vCPUs (Intel Xeon)."]}}